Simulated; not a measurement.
{"formula": "CrFeRu2", "space_group": "P4/mmm", "property": "band gap", "method": {"name": "HSE06, without phonons or spin–orbit coupling", "program": "dft", "known_error": "In our tests HSE06 closed several narrow gaps, of up to 0.3 eV, and an optical one of 0.75 eV. A zero can also be false where the real crystal has a lower symmetry."}, "notes": ["The remaining notes are on the crystal's structure and ground state.", "r²SCAN puts the magnetic metals Cr, Fe and Co too low in energy beside many of their compounds, so one that has been made can seem unstable, most of all where that element is among its competing phases.", "r²SCAN can give a metal moments that are too large, or that the real one lacks, and can choose the wrong order."], "caution": "Some of these results are doubtful; see the notes after them.", "structure": {"cell": {"a": 3.783, "c": 3.64}, "sites": [["Cr", "1a", 0, 0, 0], ["Fe", "1c", 0.5, 0.5, 0], ["Ru", "2e", 0, 0.5, 0.5]], "relaxed_in": "r²SCAN", "starting_structure": "a calculated one from the Alexandria database"}, "values": {"band_gap_eV": 0.0}, "ground_state": {"method": "r²SCAN", "program": "dft", "energy_above_hull_meV_per_atom": 99, "band_gap_eV": 0.0, "magnetic_order": "ferrimagnetic"}, "notes_on_the_results": {"notes": ["Neither spin has a gap at the Fermi level in HSE06.", "HSE06's result is from a start with a U on the d or f orbitals (but none in the result), which ends 11 meV per atom below the usual start, with no atom moved.", "The moments change markedly in HSE06: one on Ru is 1.29 μB, against 0.42 μB in r²SCAN.", "In a metal a hybrid usually overstates the moments of d electrons, so the larger moment needn't be the right one."]}, "run_times": {"this_property": ["HSE06 single point with band energies, 2 runs (4 atoms, 250 k-points, bands at 8 k-points, spin-polarised): 12 to 16 s each on 16 vCPUs (AMD EPYC).", "HSE06 single point (4 atoms, 250 k-points, spin-polarised): 7 s on 16 vCPUs (AMD EPYC).", "Together these used 9.3 vCPU-minutes."]}}